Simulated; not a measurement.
{"formula": "BeO", "space_group": "P6_3mc", "property": "barrier to an ion's migration", "of": {"ion": "O", "charge": -2, "mechanism": "vacancy", "path": "the easiest"}, "method": {"name": "HSE06 in a supercell, on paths from nudged elastic bands in the learned potential PET-MAD", "program": "The DFT code, with UPET 0.3.1 and ASE 3.30 for the paths", "known_error": "In our tests on 21 barriers of charged defects in insulators, nearly all of them vacancies, HSE06 missed the measured one by 0.16 eV on average and was too low in 17, where r²SCAN missed by 0.13 eV."}, "notes": ["The barrier is the least energy, above the lowest form of one isolated vacancy, at which the hops that were found join into an endless path. The energy to make the vacancy, its binding to other defects, and zero-point motion are left out.", "The supercell has 72 atoms and repeats every 8.1 Å, with the crystal's lattice held. The vacancy is made by removing O²⁻, against a uniform background charge, so no polaron goes with it. The lattice is r²SCAN's, and HSE06's own could give another barrier. The potential has no notion of charge, so its own energies may be those of another charge.", "The potential's own values come from structures that the learned potential PET-MAD relaxed and DFT didn't. The potential was trained on r²SCAN, and has no notion of charge.", "HSE06 samples the supercell's whole zone with one special k-point.", "Fixed settings of the search for hops, unless a run says otherwise: BFGS relaxes the defect's forms to 0.015 eV/Å or for 150 steps, whichever comes first. A band starts with 5 to 9 images between its ends, and has springs of 1 eV/Å² and the improved tangent. FIRE moves it to 0.3 eV/Å or for 25 steps, and then, with its top image climbing and looser limits for the others, to 0.04 eV/Å or for 80 steps. A band that passes a resting place is split there. A top image that hasn't settled is then moved on its own, by BFGS. A hop is given up if its ends relax to other places, if over 0.12 eV/Å is left on its top image, or if an atom jumps over 2.2 Å between images. In a larger cell BFGS relaxes each form and saddle to 0.01 eV/Å or for 110 steps, with a saddle kept from moving along its band. Any band still running 120 minutes into the search is stopped, and so is any relaxation at 180 minutes.", "Fixed settings of DFT's correction of a hop: it takes up to 10 quasi-Newton steps, which start from the potential's force constants and move no atom over 0.2 Å. They end once the next is predicted to change the energy by under 0.02 eV, or 0.06 after the last that is allowed, and that change is added. A saddle whose first forces reach 0.15 eV/Å (rms) is also tested by a step off it, if any step is left. HSE06 takes its own such steps after the semilocal functional's, from that one's geometry and force constants wherever it has settled the cell.", "The remaining notes are on the crystal's structure and ground state.", "The gap in r²SCAN is typically 20 to 30% too narrow, by our tests."], "caution": "Some of these results are doubtful; see the notes after them.", "structure": {"cell": {"a": 2.69, "c": 4.37}, "sites": [["Be", "2b", "1/3", "2/3", 0], ["O", "2b", "1/3", "2/3", 0.3777]], "relaxed_in": "r²SCAN", "starting_structure": "a measured one from the Crystallography Open Database"}, "values": {"barrier_eV": 2.3, "path_crosses_the_crystal": "in all three directions", "hops_calculated_in_DFT": [{"between": "two O sites", "length_Å": 2.68, "saddle_above_the_lowest_form_eV": 2.3}, {"between": "two O sites", "length_Å": 2.69, "direction": "along a", "saddle_above_the_lowest_form_eV": 2.77}], "neighbours_of_the_moving_ion": {"at_the_limiting_saddle": "2 Be at 1.45 to 1.55 Å", "nearest_other_atom_there": "Be at 2.28 Å", "nearest_Be_there_had_they_not_moved": "1.15 to 1.56 Å", "nearest_Be_when_it_is_on_its_lattice_site": "4 at 1.64 Å"}, "by_the_learned_potential_alone": {"barrier_without_size_correction_eV": 2.5, "energies_along_the_limiting_hop_without_size_correction_eV": [0.22, 0.69, 1.62, 2.5, 1.88, 0.32, 0.23], "limiting_hop_bows_by_Å": 0.3}}, "ground_state": {"method": "r²SCAN", "program": "dft", "energy_above_hull_meV_per_atom": 0, "magnetic_order": "none"}, "notes_on_the_results": {"notes": ["The barrier isn't corrected for the strain between the defect and its periodic copies, which is often worth 0.1 eV. The potential's correction, from a cell of 216 atoms (11.9 Å), wasn't applied, since its energies, on structures that it relaxed and DFT didn't, shift there against each other by up to 0.38 eV, which for an anion's vacancy may come from a change of its charge in the potential, and not from strain. By a sum over point charges, the charge's interaction with its copies makes the barrier too high by about 0.6 eV divided by the static permittivity, which wasn't calculated.", "For comparison, r²SCAN by the DFT code puts the limiting saddle 2.29 eV above the same form of the vacancy, in the same supercell, where HSE06 has 2.30.", "On the vacancy and the saddle as r²SCAN had relaxed them, HSE06 found forces of 0.03 and 0.04 eV/Å (rms), so small that the gain from relaxing was only estimated.", "In the potential the limiting hop starts and ends above the vacancy's lowest form, with the atoms round it relaxed differently. DFT started the vacancy only from the potential's lowest form, which needn't be the lowest in DFT.", "In the supercell the potential has 2.50 eV for the saddle that limits its own easiest path, and on the same structures, with no atom moved, a second potential, PET-OMat, has 2.34 eV.", "The search follows a limited number of forms and hops, and can miss a lower path. Of 3 candidate hops, 2 were followed to a saddle."]}, "run_times": {"this_property": ["HSE06 single point, 4 runs: from 2 s (4 atoms, 144 k-points) to 26 s (71 atoms, 1 k-point, charged cell) on 16 vCPUs (AMD EPYC), summing to 80 s.", "r²SCAN single point, 8 runs: from 1 s (4 atoms, 144 k-points) to 12 s (71 atoms, 1 k-point, charged cell) on 4 vCPUs (AMD EPYC), summing to 74 s.", "The learned potential PET-MAD, relaxations and nudged elastic bands for a vacancy's hops (71 atoms, at least 2 paths, minima and saddles relaxed again with 215 atoms): 3.5 min on 16 vCPUs (Intel Xeon).", "The learned potential PET-MAD, finite-difference Hessian to precondition DFT's steps, 3 runs (71 atoms): 48 to 52 s each on 4 vCPUs (Intel Xeon), summing to 2.5 min.", "Together these used 92 vCPU-minutes."]}}